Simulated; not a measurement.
{"formula": "Bi6O8S", "space_group": "R-3", "property": "Seebeck coefficient against doping and temperature", "of": {"carriers": "holes"}, "method": {"name": "Boltzmann equation at a constant relaxation time, on HSE06's bands with spin–orbit coupling, as our own script fitted them to its levels and r²SCAN's", "program": "The DFT code and BoltzTraP2 26.3.1"}, "notes": ["BoltzTraP2 interpolated the bands from 205 k-points that symmetry leaves distinct, and misses further points near the edges by about 1 meV.", "Each mass is that of one parabolic band with as many holes and the same conductivity or Seebeck coefficient.", "The values without an axis are for grains of all orientations side by side.", "While one sign of carrier conducts, the coefficient depends on how the relaxation time changes with energy, and not on its length. The second set of values has scattering in proportion to the density of states, which in doped crystals missed measurements by more, nearly always falling short, and sometimes had the wrong sign.", "Doping only moves the Fermi level in the static crystal's bands, which is crude at 10²¹ per cm³. Phonon drag and polarons are left out, and whether the crystal can be so doped or so heated isn't calculated.", "The remaining notes are on the crystal's structure and ground state.", "With spin–orbit coupling a gap in r²SCAN is usually too narrow, so it needn't be nearer the real one than the gap without."], "caution": "Some of these results are doubtful; see the notes after them.", "structure": {"cell": {"a": 6.885, "c": 20.487}, "sites": [["Bi", "18f", 0.0004, 0.3203, 0.428], ["O", "6c", 0, 0, 0.404], ["O", "18f", 0.0529, 0.6417, 0.8002], ["S", "3a", 0, 0, 0]], "relaxed_in": "r²SCAN", "starting_structure": "a calculated one from the Alexandria database"}, "values": {"net_doping_per_cm3": [1e+18, 1e+19, 1e+20, 1e+21], "seebeck_coefficient_microvolt_per_K": {"300 K": [663, 466, 280, 122], "600 K": [757, 559, 362, 169], "900 K": [790, 592, 394, 196]}, "seebeck_coefficient_with_scattering_by_density_of_states_microvolt_per_K": {"300 K": [539, 343, 166, 66], "600 K": [676, 479, 285, 121], "900 K": [740, 541, 345, 160]}, "seebeck_coefficient_by_axis_microvolt_per_K": {"a": {"300 K": [659, 462, 276, 122], "600 K": [758, 559, 362, 171], "900 K": [790, 592, 394, 196]}, "c": {"300 K": [674, 477, 289, 122], "600 K": [757, 559, 361, 165], "900 K": [791, 592, 394, 196]}}, "conductivity_over_relaxation_time_1e18_per_ohm_m_s": {"300 K": [0.013, 0.13, 1.3, 12], "600 K": [0.01, 0.1, 1.0, 9.4], "900 K": [0.0082, 0.082, 0.82, 7.5]}, "conductivity_over_relaxation_time_by_axis_1e18_per_ohm_m_s": {"a": {"300 K": [0.014, 0.14, 1.4, 12], "600 K": [0.011, 0.11, 1.1, 10], "900 K": [0.0089, 0.089, 0.88, 8.1]}, "c": {"300 K": [0.011, 0.11, 1.1, 10], "600 K": [0.0087, 0.087, 0.86, 7.9], "900 K": [0.0069, 0.069, 0.68, 6.2]}}, "fermi_level_below_the_valence_band_top_eV": {"300 K": [-0.12, -0.06, 0.0, 0.09], "600 K": [-0.32, -0.2, -0.08, 0.06], "900 K": [-0.54, -0.36, -0.18, 0.01]}, "conductivity_mass_in_electron_masses": {"300 K": [2.1, 2.2, 2.2, 2.4], "600 K": [2.7, 2.7, 2.7, 3.0], "900 K": [3.4, 3.4, 3.5, 3.8]}, "seebeck_mass_in_electron_masses": {"300 K": [3.7, 3.8, 4.0, 4.6], "600 K": [3.9, 3.9, 3.9, 3.7], "900 K": [3.3, 3.3, 3.3, 3.1]}, "highest_power_factor_over_relaxation_time_1e10_W_per_m_K2_s": {"300 K": 18, "600 K": 27, "900 K": 29}, "doping_at_that_power_factor_per_cm3": {"300 K": 8e+20, "600 K": 9e+20, "900 K": 1e+21}, "seebeck_coefficient_at_that_power_factor_microvolt_per_K": {"300 K": 140, "600 K": 182, "900 K": 196}, "gap_of_these_bands_eV": 2.65}, "ground_state": {"method": "r²SCAN", "program": "dft", "energy_above_hull_meV_per_atom": 26, "magnetic_order": "none"}, "notes_on_the_results": {"notes": ["The bands are r²SCAN's, corrected by a fit to HSE06's own levels at 34 k-points. Near the edges the fit misses a point that is left out of it by about 4 meV, on average.", "The bands have a gap of 2.65 eV, against a gap of 2.15 eV in r²SCAN with spin–orbit coupling.", "Within 0.3 eV of their top, the valence bands have maxima at Γ (one valley) and at Γ (one valley, 0.05 eV lower).", "The highest power factor is sought among the dopings of 10¹⁷ to 10²¹ per cm³ that give the coefficient the carriers' own sign, and leave the Fermi level within 0.5 eV of the gap. At 900 K it is still rising at one of those limits.", "The remaining notes are on the crystal's structure and ground state.", "The crystal's relaxation moved far from the starting structure.", "Without spin–orbit coupling, a wide gap in r²SCAN of an oxide of Bi is typically within about 10% of the measured edge of absorption."], "on_the_method": {"known_error": "In our only tests with gaps over 1 eV in r²SCAN, on three oxides and TiCoSb, whose gaps reach 2.2 eV, it fell short of all 14 measured coefficients, typically by a third."}}, "run_times": {"this_property": ["r²SCAN+SOC single point with band energies, 5 runs (15 atoms, 50 k-points): from 17 s (bands at 4 k-points) to 38 s (bands at 89 k-points) on 16 vCPUs (AMD EPYC), summing to 2.2 min.", "Gaussian-process model of a hybrid's correction to the bands, 3 runs: 1 s each on 4 vCPUs (AMD EPYC), summing to 3 s.", "HSE06+SOC single point with band energies, 2 runs (15 atoms, 16 k-points, light settings): 3.4 min (bands at 18 k-points) and 3.8 min (bands at 12 k-points) on 16 vCPUs (AMD EPYC).", "BoltzTraP2, band interpolation and Boltzmann transport (15 atoms, 8 bands, 205 irreducible k-points): 4 s on 4 vCPUs (AMD EPYC).", "BoltzTraP2, band interpolation and search for valleys (15 atoms, 8 bands, 205 irreducible k-points): 2 s on 4 vCPUs (AMD EPYC).", "Together these used 2.5 vCPU-hours."]}}